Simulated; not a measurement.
{"formula": "C24H40FeN2O4", "space_group": "P-1", "property": "Bader charges", "method": {"name": "r²SCAN+rVV10, with Bader's analysis of the density", "program": "our DFT code", "known_error": "In our tests on over 100 crystals, our DFT code's and VASP's mean charges of an element differed by 0.01 e in the median, and by about 0.3 e at most, in perchlorates, where our DFT code's match a calculation with all the electrons."}, "notes": ["Sites are numbered by element in the order of the structure's list, and are given only where an element's atoms differ by 0.05 e or more.", "A Bader charge is not an oxidation state: in a salt it's usually smaller, and in an alloy it also counts how the atoms share the space.", "Our own script averages the atoms' charges, and gives any maximum of the density on a bond between two like atoms of a non-metal or metalloid to those atoms.", "The remaining notes are on the crystal's structure and ground state.", "In a crystal of molecules, the gap in r²SCAN+rVV10 was typically 35 to 45% narrower than by G₀W₀ in our tests."], "structure": {"cell": {"a": 6.305, "b": 9.295, "c": 10.395, "alpha": 87.74, "beta": 103.1, "gamma": 89.72}, "sites": [["N", "2i", 0.2036, 0.5597, 0.9001], ["H", "2i", 0.0172, 0.4409, 0.7487], ["H", "2i", 0.0858, 0.8329, 0.8016], ["H", "2i", 0.0611, 0.6134, 0.9079], ["H", "2i", 0.1356, 0.597, 0.6955], ["H", "2i", 0.1656, 0.1144, 0.7899], ["H", "2i", 0.1597, 0.7428, 0.1358], ["H", "2i", 0.1683, 0.3074, 0.5778], ["H", "2i", 0.1752, 0.8068, 0.5539], ["H", "2i", 0.2314, 0.4771, 0.9733], ["H", "2i", 0.2974, 0.4637, 0.5356], ["H", "2i", 0.3167, 0.9594, 0.5162], ["H", "2i", 0.3344, 0.6325, 0.9161], ["H", "2i", 0.3273, 0.178, 0.4048], ["H", "2i", 0.3536, 0.8947, 0.6825], ["H", "2i", 0.3829, 0.321, 0.8142], ["H", "2i", 0.3392, 0.6669, 0.3887], ["H", "2i", 0.4694, 0.3309, 0.3721], ["H", "2i", 0.4413, 0.9378, 0.0795], ["H", "2i", 0.4767, 0.8223, 0.3568], ["H", "2i", 0.5058, 0.4789, 0.7698], ["Fe", "1a", 0, 0, 0], ["C", "2i", 0.0231, 0.067, 0.8147], ["C", "2i", 0.0197, 0.0829, 0.1792], ["C", "2i", 0.1487, 0.8578, 0.1459], ["C", "2i", 0.1661, 0.504, 0.7653], ["C", "2i", 0.2203, 0.1009, 0.1376], ["C", "2i", 0.3204, 0.3679, 0.6029], ["C", "2i", 0.2999, 0.9607, 0.1178], ["C", "2i", 0.316, 0.2381, 0.1025], ["C", "2i", 0.331, 0.8622, 0.5806], ["C", "2i", 0.3572, 0.4151, 0.7451], ["C", "2i", 0.4818, 0.2338, 0.437], ["C", "2i", 0.5071, 0.2757, 0.5795], ["O", "2i", 0.2063, 0.3542, 0.0993], ["O", "2i", 0.5005, 0.232, 0.0761]], "relaxed_in": "r²SCAN+rVV10", "starting_structure": "a measured one from the Crystallography Open Database"}, "values": {"mean_charges_e": {"N": -1.22, "H": 0.1, "Fe": 0.84, "C": 0.12, "O": -1.29}, "charges_of_unlike_sites_e": {"H1": 0.03, "H2": 0.08, "H3": 0.51, "H4": 0.03, "H5": 0.07, "H6": 0.06, "H7": -0.01, "H8": -0.02, "H9": 0.51, "H10": -0.01, "H11": 0.01, "H12": 0.53, "H13": 0.0, "H14": 0.02, "H15": 0.01, "H16": -0.03, "H17": -0.01, "H18": 0.12, "H19": 0.01, "H20": 0.03, "C1": -0.14, "C2": -0.14, "C3": -0.14, "C4": 0.32, "C5": -0.13, "C6": 0.03, "C7": -0.14, "C8": 1.73, "C9": -0.02, "C10": 0.01, "C11": 0.03, "C12": 0.03}, "mean_basin_volumes_Å3": {"N": 13.8, "H": 6.4, "Fe": 10.0, "C": 9.1, "O": 17.0}}, "ground_state": {"method": "r²SCAN+rVV10", "program": "our DFT code", "energy_above_hull_meV_per_atom": 102, "magnetic_order": "none"}, "notes_on_the_results": {"notes": ["The basins leave out 2% of the cell, where the density is under 0.001 electrons per bohr³.", "The remaining notes are on the crystal's structure and ground state.", "Its volume ends 8% smaller than in the measured structure from which it began. The calculation leaves out thermal and zero-point expansion."]}, "run_times": {"this_property": ["Our DFT code, r²SCAN+rVV10 single point with Bader charges (71 atoms, 60 k-points): 44 s on 16 vCPUs (Intel Xeon)."]}}